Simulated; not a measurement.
{"formula": "Li2MoO3(TeO3)", "space_group": "P2_1/c", "property": "the band gap in LAK, TASK, mTASK or HLE17, semilocal stand-ins for a hybrid", "method": {"name": "a meta-GGA made for gaps, starting from the crystal as relaxed in r²SCAN", "program": "VASP 6.6.1", "settings": {"functional": "HLE17"}, "run_in": "HLE17", "in_general": "Each meta-GGA is self-consistent on the ground state's structure and magnetic order, without spin–orbit coupling. Against measured gaps, our mean signed errors for s–p semiconductors and for insulators over 4.5 eV were: TASK +0.1 and −0.5 eV, mTASK +0.4 and +0.5, LAK −0.2 and −2.4, HLE17 −0.3 and −1.7, and r²SCAN −0.6 and −2.5. All were low for oxides with empty d shells, and TASK averaged −0.7 in oxides and fluorides. VASP gives the levels, and our own scripts find the band edges. Any check in GPAW calls Libxc through a wrapper of our own for LAK and HLE17, and makes some of its PAW files afresh.", "caveats": ["HLE17's authors scaled its exchange and correlation empirically, partly to match semiconductors' measured band gaps, and this crystal may have been among those used."]}, "values": {"band_gap_in_HLE17_in_eV": 3.15, "excess_of_the_least_direct_gap_over_the_band_gap_in_HLE17_in_eV": 0.06}, "structure": {"cell": {"a": 5.378, "b": 13.071, "c": 8.437, "beta": 124.49}, "sites": [["Li", "4e", 0.0335, 0.0685, 0.2348], ["Li", "4e", 0.2606, 0.1458, 0.0169], ["Mo", "4e", 0.4736, 0.0892, 0.7545], ["Te", "4e", 0.1845, 0.7081, 0.9351], ["O", "4e", 0.1661, 0.055, 0.7675], ["O", "4e", 0.1943, 0.691, 0.71], ["O", "4e", 0.2179, 0.2495, 0.6908], ["O", "4e", 0.3025, 0.0209, 0.1627], ["O", "4e", 0.3107, 0.091, 0.5078], ["O", "4e", 0.3329, 0.6553, 0.4652]], "relaxed_in": "r²SCAN", "starting_structure": "a measured one from the Crystallography Open Database"}, "notes_on_the_results": {"notes": ["Band gap in HLE17, by VASP, on the structure that r²SCAN gave: 3.15 eV, indirect, from Γ to a point near k = (0.02, 0.06, 0.48). The least direct gap is 3.21 eV, at Γ. Here k is in the reciprocal axes of the conventional cell.", "Band gap in r²SCAN itself, by our DFT code in the ground state: 3.36 eV, indirect, from Γ to a point near k = (0.07, 0.06, 0.43)."]}, "run_times": {"this_calculation": ["VASP, HLE17 ground state and band-edge search (40 atoms, 20 k-points): 20 min on 16 vCPUs (Intel Xeon)."]}}